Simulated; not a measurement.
{"formula": "Hg2CdSeS2", "space_group": "Cmc2_1", "property": "Seebeck coefficient against doping and temperature", "of": {"carriers": "holes"}, "method": {"name": "Boltzmann equation at a constant relaxation time, on HSE06's bands with spin–orbit coupling, as our own script fitted them to its levels and r²SCAN's", "program": "The DFT code and BoltzTraP2 26.3.1", "known_error": "In our tests on 16 doped crystals with gaps under 1 eV in r²SCAN, it missed 66 measured coefficients by 20 μV/K in the median, and nine in ten by under 70."}, "notes": ["BoltzTraP2 interpolated the bands from 134 k-points that symmetry leaves distinct, and misses further points near the edges by about 2 meV.", "Each mass is that of one parabolic band with as many holes and the same conductivity or Seebeck coefficient. Those are of the holes alone, and count the undoped crystal's own among them.", "The values without an axis are for grains of all orientations side by side.", "While one sign of carrier conducts, the coefficient depends on how the relaxation time changes with energy, and not on its length. The second set of values has scattering in proportion to the density of states, which in doped crystals missed measurements by more, nearly always falling short, and sometimes had the wrong sign.", "Doping only moves the Fermi level in the static crystal's bands, which is crude at 10²¹ per cm³. Phonon drag and polarons are left out, and whether the crystal can be so doped or so heated isn't calculated."], "caution": "Some of these results are doubtful; see the notes after them.", "values": {"net_doping_per_cm3": [1e+18, 1e+19, 1e+20, 1e+21], "seebeck_coefficient_microvolt_per_K": {"300 K": [514, 321, 152, 55], "600 K": [632, 435, 247, 102], "900 K": [440, 497, 306, 137]}, "seebeck_coefficient_with_scattering_by_density_of_states_microvolt_per_K": {"300 K": [414, 229, 92, 32], "600 K": [511, 347, 171, 63], "900 K": [-496, 261, 228, 89]}, "seebeck_coefficient_by_axis_microvolt_per_K": {"a": {"300 K": [519, 325, 154, 55], "600 K": [634, 437, 249, 103], "900 K": [449, 499, 308, 138]}, "b": {"300 K": [499, 308, 145, 54], "600 K": [622, 426, 240, 100], "900 K": [447, 490, 300, 133]}, "c": {"300 K": [530, 334, 159, 57], "600 K": [640, 444, 254, 104], "900 K": [424, 502, 312, 139]}}, "conductivity_over_relaxation_time_1e18_per_ohm_m_s": {"300 K": [0.029, 0.28, 2.7, 26], "600 K": [0.027, 0.27, 2.7, 26], "900 K": [0.033, 0.26, 2.6, 25]}, "conductivity_over_relaxation_time_by_axis_1e18_per_ohm_m_s": {"a": {"300 K": [0.027, 0.27, 2.7, 25], "600 K": [0.026, 0.26, 2.6, 25], "900 K": [0.032, 0.26, 2.6, 25]}, "b": {"300 K": [0.035, 0.34, 3.0, 26], "600 K": [0.03, 0.29, 2.8, 26], "900 K": [0.035, 0.28, 2.7, 25]}, "c": {"300 K": [0.025, 0.25, 2.5, 26], "600 K": [0.025, 0.25, 2.6, 26], "900 K": [0.033, 0.26, 2.6, 26]}}, "undoped_seebeck_coefficient_microvolt_per_K": {"600 K": -551, "900 K": -359}, "undoped_seebeck_coefficient_with_scattering_by_density_of_states_microvolt_per_K": {"600 K": -640, "900 K": -413}, "undoped_seebeck_coefficient_by_axis_microvolt_per_K": {"a": {"600 K": -547, "900 K": -354}, "b": {"600 K": -537, "900 K": -352}, "c": {"600 K": -568, "900 K": -370}}, "undoped_conductivity_over_relaxation_time_1e18_per_ohm_m_s": {"600 K": 0.0018, "900 K": 0.044}, "undoped_conductivity_over_relaxation_time_by_axis_1e18_per_ohm_m_s": {"a": {"600 K": 0.0017, "900 K": 0.042}, "b": {"600 K": 0.0018, "900 K": 0.044}, "c": {"600 K": 0.0019, "900 K": 0.047}}, "undoped_carriers_of_each_sign_per_cm3": {"600 K": 5900000000000000.0, "900 K": 1.6e+17}, "fermi_level_below_the_valence_band_top_eV": {"300 K": [-0.08, -0.02, 0.06, 0.25], "600 K": [-0.23, -0.11, 0.02, 0.24], "900 K": [-0.41, -0.23, -0.04, 0.21]}, "conductivity_mass_in_electron_masses": {"300 K": [0.98, 0.99, 1.0, 1.1], "600 K": [1.0, 1.0, 1.1, 1.1], "900 K": [1.1, 1.1, 1.1, 1.1]}, "seebeck_mass_in_electron_masses": {"300 K": [1.2, 1.2, 1.3, 1.9], "600 K": [1.5, 1.5, 1.5, 1.8], "900 K": [1.6, 1.6, 1.7, 1.8]}, "highest_power_factor_over_relaxation_time_1e10_W_per_m_K2_s": {"300 K": 7.9, "600 K": 27, "900 K": 47}, "doping_at_that_power_factor_per_cm3": {"300 K": 1e+21, "600 K": 1e+21, "900 K": 1e+21}, "seebeck_coefficient_at_that_power_factor_microvolt_per_K": {"300 K": 55, "600 K": 102, "900 K": 137}, "with_a_coefficient_of_at_least_100_microvolt_per_K": {"highest_power_factor_over_relaxation_time_1e10_W_per_m_K2_s": {"300 K": 7.3}, "doping_at_that_power_factor_per_cm3": {"300 K": 3e+20}, "seebeck_coefficient_at_that_power_factor_microvolt_per_K": {"300 K": 100}}, "gap_of_these_bands_eV": 0.79}, "structure": {"cell": {"a": 12.642, "b": 7.3, "c": 6.891}, "sites": [["Hg", "8b", 0.1714, 0.1621, 0], ["Cd", "4a", 0, 0.3235, 0.4831], ["Se", "4a", 0, 0.3321, 0.8667], ["S", "8b", 0.1674, 0.1657, 0.371]], "relaxed_in": "r²SCAN+rVV10", "starting_structure": "a calculated one from the Alexandria database"}, "ground_state": {"method": "r²SCAN+rVV10", "program": "dft", "energy_above_hull_meV_per_atom": 43, "magnetic_order": "none"}, "notes_on_the_results": {"notes": ["The bands are r²SCAN's, corrected by a fit to HSE06's own levels at 38 k-points. Near the edges the fit misses a point that is left out of it by about 8 meV, on average.", "The bands have a gap of 0.79 eV, against a gap of 0.27 eV in r²SCAN with spin–orbit coupling.", "Within 0.3 eV of their top, the valence bands have maxima at Γ (one valley), at Γ (one valley, 0.03 eV lower) and at Γ (one valley, in one spin–orbit branch, 0.13 eV lower). Near the valence band's top the fit misses one of HSE06's own levels by 28 meV, so a valley there may be only the fit's, and the holes' masses and coefficients may be well off. Where the coupling parts the spins, a valley that is named for a point may lie beside it.", "The undoped crystal's own electrons and holes change the coefficient by 10 μV/K or more up to 10¹⁸ per cm³ at 900 K, and the second set's often at heavier doping and lower temperature too. Those values hang on the gap, and on giving electrons and holes the same relaxation time.", "The undoped values hang on the gap, and the coefficient above all on the assumption that electrons and holes have the same relaxation time. At 600 K they hold only for a perfect crystal, since a real one's defects can outnumber so few carriers. At 300 K the gap is too wide for the sums to give them.", "The highest power factor is sought among the dopings of 10¹⁷ to 10²¹ per cm³ that give the coefficient the carriers' own sign, and leave the Fermi level within 0.5 eV of the gap. At 300, 600 and 900 K it is still rising at one of those limits. At 300 K its coefficient is under 100 μV/K in size, so the carriers' own conduction of heat would leave a poor thermoelectric.", "The remaining notes are on the crystal's structure and ground state.", "In r²SCAN+rVV10, a gap as narrow as this crystal's is often half the real one, or less."]}, "run_times": {"this_property": ["r²SCAN single point, 2 runs (12 atoms): 15 s (36 k-points) and 36 s (120 k-points) on 4 vCPUs (AMD EPYC).", "r²SCAN single point with band energies (12 atoms, 72 k-points, bands at 84 k-points): 19 s on 16 vCPUs (AMD EPYC).", "r²SCAN single point with band energies, 2 runs (12 atoms, 72 k-points, bands at 4 k-points): 21 to 22 s each on 4 vCPUs (AMD EPYC).", "r²SCAN+SOC single point with band energies, 8 runs (12 atoms, 72 k-points): from 27 s (bands at 4 k-points) to 71 s (bands at 58 k-points) on 16 vCPUs (AMD EPYC), summing to 5.7 min.", "Gaussian-process model of a hybrid's correction to the bands, 3 runs: 1 s each on 4 vCPUs (AMD EPYC), summing to 3 s.", "HSE06+SOC single point with band energies, 5 runs (12 atoms, 3×3×3 k-mesh, bands at 6 k-points, light settings): 3.0 to 3.3 min each on 32 vCPUs (AMD EPYC), summing to 16 min.", "BoltzTraP2, band interpolation and Boltzmann transport (12 atoms, 14 bands, 134 irreducible k-points): 7 s on 4 vCPUs (AMD EPYC).", "BoltzTraP2, band interpolation and search for valleys (12 atoms, 14 bands, 134 irreducible k-points): 5 s on 4 vCPUs (AMD EPYC).", "Together these used 10 vCPU-hours."]}}